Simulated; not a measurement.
{"formula": "Ag2ScGaSe4", "space_group": "I-4", "property": "effective masses", "method": {"name": "r²SCAN+rVV10 without spin–orbit coupling or phonons, as the bare bands' conductivity masses, averaged over each edge's carriers at 300 K", "program": "The DFT code and BoltzTraP2 26.3.1", "known_error": "We have no test on bands as narrow as its holes', whose masses depend strongly on the functional, and whose real carriers often hop as small polarons, while in our tests the electrons' masses of 12 semiconductors were 8% off HSE06's."}, "notes": ["A carrier's mass is the harmonic mean over directions.", "The distance to the next band is the least at one k-point, among the states within 0.1 eV of the edge.", "Coordinates of k are in the reciprocal axes of the conventional cell.", "The remaining notes are on the crystal's structure and ground state.", "r²SCAN+rVV10 puts Cu's and Ag's filled d levels too high, so such a compound's gap is typically 0.6 to 1.1 eV too narrow, and can close."], "caution": "Some of these results are doubtful; see the notes after them.", "structure": {"cell": {"a": 5.967, "c": 11.615}, "sites": [["Ag", "2a", 0, 0, 0], ["Ag", "2c", 0, 0.5, 0.25], ["Sc", "2b", 0, 0, 0.5], ["Ga", "2d", 0, 0.5, 0.75], ["Se", "8g", 0.2278, 0.263, 0.63]], "relaxed_in": "r²SCAN+rVV10", "starting_structure": "a calculated one from the Alexandria database"}, "values": {"electron_mass_mₑ": 0.87, "electron_masses_by_direction_mₑ": {"in the ab plane": 1.1, "along c": 0.62}, "electron_density_of_states_mass_mₑ": 1.0, "effective_density_of_conduction_states_at_300_K_per_cm3": 2.6e+19, "conduction_bottom_at": "zone-boundary point k = (0, 0, 1)", "distance_to_the_next_conduction_band_eV": 0.62, "hole_mass_mₑ": 3.3, "hole_masses_by_direction_mₑ": {"in the ab plane": 3.5, "along c": 2.9}, "hole_density_of_states_mass_mₑ": 6.9, "effective_density_of_valence_states_at_300_K_per_cm3": 4.5e+20, "valence_top_at": "near k = (0.33, 0.05, 0)", "distance_to_the_next_valence_band_eV": 0.14}, "ground_state": {"method": "r²SCAN+rVV10", "program": "dft", "energy_above_hull_meV_per_atom": 101, "magnetic_order": "none"}, "notes_on_the_results": {"notes": ["HSE06 puts the conduction bottom at Γ, so the electrons' masses may differ from these."]}, "run_times": {"this_property": ["r²SCAN+rVV10 single point with band energies, 3 runs (8 atoms, 4×4×4 k-mesh): from 6 s (bands at 1 k-point) to 15 s (bands at 39 k-points) on 4 vCPUs (AMD EPYC), summing to 33 s.", "r²SCAN+rVV10 single point with band energies, 4 runs (8 atoms, 4×4×4 k-mesh): from 17 s (bands at 260 k-points) to 22 s (bands at 320 k-points) on 16 vCPUs (AMD EPYC), summing to 76 s.", "BoltzTraP2, band interpolation and Boltzmann transport (8 atoms, 4 bands, 567 irreducible k-points): 22 s on 4 vCPUs (AMD EPYC).", "Together these used 24 vCPU-minutes."]}}